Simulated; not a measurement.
{"formula": "Gd2H2IBr3", "space_group": "P3m1", "property": "refractive index and optical absorption", "method": {"name": "r²SCAN+rVV10 by independent particles, moved to HSE06's gap, without excitons, local fields, phonons or spin–orbit coupling", "program": "dft", "known_error": "We have no test on magnets, and in our tests on 54 other crystals with direct gaps over 1.2 eV, it missed the refractive index measured below the gap by 3% on average."}, "notes": ["In a magnet one shift for all transitions is crude, and those within an ion's own shell, which colour many such crystals, are missing. Local fields would lower the index and the absorption most for light polarised perpendicular to its layers. In our tests on four layered semiconductors, that index less the one within the layers was 0.2 to 0.6 too high, so a large birefringence may be half the real one, and a small one many times too small or of the wrong sign. If p, d or f levels of I form a band edge, spin–orbit coupling mixes them, which can brighten a weak or forbidden transition, though not one that parity forbids, and can shrink the spread between polarisations. r²SCAN+rVV10 misplaces the f levels of Gd, so the transitions from or to them are unreliable.", "Spin–orbit coupling, which is left out, narrows the band gap by an estimated 0.46 eV, and may move the onsets by as much.", "The onsets rest on HSE06's gap, which is too narrow in such halides, and leave out excitons, which lower a real edge and so take back part of that error. In our tests on five, that gap lay from 1.5 eV under the measured edge of absorption to 0.3 above it.", "The remaining notes are on the crystal's structure and ground state.", "The gap of a halide in r²SCAN+rVV10 is typically 25 to 35% too narrow, by our tests.", "With spin–orbit coupling a gap in r²SCAN+rVV10 is usually too narrow, so it needn't be nearer the real one than the gap without.", "r²SCAN+rVV10 can choose the wrong magnetic order, or give one to a crystal that really has none."], "caution": "Some of these results are doubtful; see the notes after them.", "structure": {"cell": {"a": 3.906, "c": 14.34}, "sites": [["Gd", "1a", 0, 0, 0], ["Gd", "1a", 0, 0, 0.4834], ["H", "1b", "1/3", "2/3", 0.4836], ["H", "1c", "2/3", "1/3", 0.9974], ["I", "1b", "1/3", "2/3", 0.8489], ["Br", "1b", "1/3", "2/3", 0.1322], ["Br", "1c", "2/3", "1/3", 0.3508], ["Br", "1c", "2/3", "1/3", 0.6164]], "relaxed_in": "r²SCAN+rVV10", "starting_structure": "a calculated one from the Open Quantum Materials Database"}, "values": {"refractive_index_at_long_wavelengths": 2.09, "electronic_permittivity": 4.37, "refractive_index_at_589_nm": 2.15, "refractive_index_at_589_nm_by_polarisation": {"across c": 2.17, "along c": 2.1}, "birefringence_at_long_wavelengths": 0.055, "birefringence_at_589_nm": 0.065, "abbe_number": 27, "onset_of_direct_absorption_at_1_per_μm_eV": 4.38, "onset_above_band_gap_eV": 0.23, "onset_of_direct_absorption_at_10_per_μm_eV": 5.02, "direct_absorption_at_589_nm_per_μm": 0, "efficiency_of_an_ideal_solar_cell_0.5_μm_thick_by_direct_absorption_percent": 0.0}, "ground_state": {"method": "r²SCAN+rVV10", "program": "dft", "energy_above_hull_meV_per_atom": 4, "magnetic_order": "antiferromagnetic"}, "notes_on_the_results": {"notes": ["Every transition is moved up by 1.31 eV, which makes the least direct gap 4.17 eV, as in HSE06. That is also its band gap, to within 0.02 eV.", "The transition across r²SCAN+rVV10's least direct gap is forbidden or nearly so: its Kane energy 2|p|²/m is under 0.01 eV. The first transition at that point whose mean Kane energy is 1 eV or more lies 1.21 eV higher.", "Some polarisation reaches 1 per μm at 4.37 eV, and at 4.49 eV all of them do, a spread of 0.12 eV. By axis, it is first reached at 4.38 eV across c and 4.49 eV along c.", "Up to 11 eV, the mean ε₂, smoothed by 0.1 eV, has a peak of 7.7 at 8.2 eV.", "The order of its spins splits polarisations that the given structure makes alike, so the spread of the onsets is unsure, and the birefringence may owe something to that order."]}, "run_times": {"this_property": ["HSE06 single point with band energies (16 atoms, 30 k-points, bands at 8 k-points, spin-polarised): 2.3 min on 16 vCPUs (Intel Xeon).", "r²SCAN+rVV10 single point with independent-particle optics (16 atoms, 144 k-points, 194 bands, k·p interpolation between the k-points, spin-polarised): 2.9 min on 16 vCPUs (Intel Xeon).", "r²SCAN+rVV10 single point with independent-particle optics (16 atoms, 144 k-points, 1 k-point for the optics, 80 empty bands, spin-polarised): 1.9 min on 16 vCPUs (Intel Xeon).", "Together these used 1.9 vCPU-hours."]}}